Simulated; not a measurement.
{"formula": "Ag4CdSi2S7", "space_group": "Cc", "property": "doping limits", "method": {"name": "r²SCAN supercells of the charged native defects, at one k-point, corrected for their size, and set against HSE06's band edges", "program": "VASP 6.6.1, with our DFT code for the band edges and the permittivity, and pydefect 0.10.1 for the correction", "known_error": "Where two crystals' limits differed by 0.75 eV or more, the one with the lower value had reached the higher measured carrier density in 26 of 26 p-type pairs, mostly against three oxides, and 36 of 47 n-type ones, and in wide gaps the limits can be too hopeful by 0.7 eV or more."}, "notes": ["A limit is the Fermi level at which the first of these native defects costs nothing, and says nothing of whether a dopant dissolves or is shallow.", "The remaining notes are on the crystal's structure and ground state.", "r²SCAN puts Cu's and Ag's filled d levels too high, so such a compound's gap is typically 0.6 to 1.1 eV too narrow, and can close."], "structure": {"cell": {"a": 17.219, "b": 6.712, "c": 10.566, "beta": 93.35}, "sites": [["Ag", "4a", 0, 0.1034, 0], ["Ag", "4a", 0.0675, 0.2875, 0.3618], ["Ag", "4a", 0.219, 0.3033, 0.077], ["Ag", "4a", 0.2705, 0.1688, 0.46], ["Cd", "4a", 0.426, 0.1659, 0.1719], ["Si", "4a", 0.1362, 0.1856, 0.7157], ["Si", "4a", 0.3457, 0.3276, 0.7883], ["S", "4a", 0.0475, 0.3237, 0.8185], ["S", "4a", 0.1088, 0.1121, 0.1717], ["S", "4a", 0.1591, 0.3472, 0.5535], ["S", "4a", 0.2416, 0.1769, 0.8528], ["S", "4a", 0.3173, 0.3661, 0.2633], ["S", "4a", 0.3861, 0.1952, 0.6218], ["S", "4a", 0.4312, 0.2795, 0.9381]], "relaxed_in": "r²SCAN", "starting_structure": "a guess, made by putting other elements into another crystal's structure, and relaxing or resizing it with learned potentials"}, "values": {"host_band_gap_eV": 2.38, "p_type_limit_above_valence_band_eV": 0.33, "n_type_limit_below_conduction_band_eV": 1.34, "growth_for_these_limits": "the best for each doping"}, "ground_state": {"method": "r²SCAN", "program": "our DFT code", "energy_above_hull_meV_per_atom": 5, "magnetic_order": "none"}, "notes_on_the_results": {"notes": ["The limits are from vacancies of Ag, Cd, Si and S; the vacancy of a whole Si₂S₇ ion; interstitial Ag, Cd, Si and S; the antisites S on Ag, S on Cd, S on Si, Ag on S, Cd on S, Cd on Ag, Si on Ag, Si on Cd, Ag on Cd, Cd on Si and Si on S. Of the sites of Ag and S, only three each were calculated. Net charges are in brackets, with any spin. With its electrons paired, each is taken at its usual charges, or, if it has none, at growing charges of both signs, up to one that is too great for it, and beyond 4 only as far as its ions' full charges lead. Unpaired electrons are tried where one of those states has a level for them. A listed state needn't be the defect's stable one anywhere in the gap, and at a high charge may include carriers that the host traps beside it. No molecular ion was calculated as an interstitial. The supercell has 84 atoms, and its images lie 10.6 Å apart. There, at one mean-value k-point, away from Γ, VASP relaxed 118 defect structures with PBEsol, and then, with r²SCAN, each defect's best at each charge that it held. A relaxation stops, often at its first step in the second functional, once it is predicted to gain under 4 meV more in the first or 8 meV in the second, and that gain is counted. One that runs out of steps may have up to 50 meV left. The size correction (after Kumagai and Oba) uses a static permittivity of 9.4 to 9.5 by axis.", "Aligned by the mean electrostatic potential, HSE06's valence-band top lies 0.50 eV below r²SCAN's, and its conduction-band bottom 0.19 eV above r²SCAN's, whose gap is 1.69 eV with the supercell's settings. The chemical potentials are bounded by the crystal's competing phases, calculated in our DFT code with r²SCAN at 0 K. Any lower form of its own formula is ignored. These energies put the crystal 5 meV per atom above its competing phases of other formulas, which is within the functional's error, so it is taken as level with them, which narrows the chemical potentials' range or fixes them.", "p-type limit: 0.33 eV, counted from the valence-band top into the gap. With the Fermi level there, Cd on Ag (+) costs nothing. This is with chemical potentials, counted from the elements at 0 K, of −0.28 eV for Ag, −1.78 eV for Cd, −2.28 eV for Si and 0.00 eV for S, in equilibrium with elemental S, solid SiS₂ from the Materials Project, solid Ag₁₀Si₃S₁₁ from the Materials Project and solid Ag₂CdSiS₄ (structure by analogy). The limit depends on how stable solid Ag₂CdSiS₄ really is, for which only a predicted structure was used.", "In that growth, with the Fermi level at the valence-band top, the formation energies, in the order in which the donors would pin it, are −0.33 eV for Cd on Ag (+), 0.05 eV for interstitial Ag (+), 0.55 eV for Si on Cd (2+), 0.95 eV for Si on Ag (3+), 0.66 eV for the S vacancy (2+), 0.75 eV for interstitial Cd (2+), 1.55 eV for Ag on S (3+), 3.29 eV for interstitial Si (4+), 0.85 eV for S on Ag (+), 5.26 eV for the Si₂S₇ vacancy (6+), 1.76 eV for Ag on S (2+, spin 1/2), 1.79 eV for S on Si (2+), 2.05 eV for Si on Ag (2+, spin 1/2), 2.35 eV for Cd on S (2+), 1.30 eV for S on Si (+, spin 1/2), 1.77 eV for Si on Cd (+, spin 1/2), 1.88 eV for Ag on S (+), 2.14 eV for interstitial Cd (+, spin 1/2) and 3.59 eV for Cd on S (+, spin 1/2). Where a defect costs more at a greater charge, by these energies it never takes that charge with the Fermi level in the gap. Cd on Ag (+) has 4 S at 2.49 to 2.59 Å, where Ag had 4 S at 2.47 to 2.67 Å.", "n-type limit: 1.34 eV, counted from the conduction-band bottom into the gap. With the Fermi level there, Ag on Cd (−) costs nothing. This is with chemical potentials, counted from the elements at 0 K, of 0.00 eV for Ag, −1.22 eV for Cd, −1.17 eV for Si and −0.55 eV for S, in equilibrium with elemental Ag, solid SiS₂ from the Materials Project, solid Ag₁₀Si₃S₁₁ from the Materials Project and solid Ag₂CdSiS₄ (structure by analogy). The limit depends on how stable solid Ag₂CdSiS₄ really is, for which only a predicted structure was used.", "In that growth, with the Fermi level at the conduction-band bottom, the formation energies, in the order in which the acceptors would pin it, are −1.34 eV for Ag on Cd (−), −0.95 eV for the Ag vacancy (−), −1.72 eV for the Cd vacancy (2−), −0.71 eV for Cd on Si (2−), −0.14 eV for the Si vacancy (4−), 0.29 eV for the Si vacancy (3−, spin 1/2), 0.31 eV for the Cd vacancy (−, spin 1/2), 0.68 eV for interstitial S (2−), 0.89 eV for the S vacancy (2−), 2.10 eV for Ag on S (3−), 1.83 eV for Si on S (2−), 3.84 eV for Cd on S (4−), 2.11 eV for Ag on S (2−, spin 1/2), 1.14 eV for the S vacancy (−, spin 1/2), 3.48 eV for Cd on S (3−, spin 1/2), 1.21 eV for Cd on Si (−, spin 1/2), 2.73 eV for Cd on S (2−), 1.62 eV for Ag on S (−), 1.77 eV for interstitial S (−, spin 1/2), 2.05 eV for Si on S (−, spin 1/2) and 3.32 eV for Cd on S (−, spin 1/2). Where a defect costs more at a greater charge, by these energies it never takes that charge with the Fermi level in the gap. Ag on Cd (−) has 4 S at 2.51 to 2.63 Å, where Cd had 4 S at 2.53 to 2.59 Å.", "Interstitial Si (3+), S on Ag (3+), S on Ag (2+), S on Cd (4+), S on Cd (2+), S on Cd (3+), S on Cd (+), Cd on S (4+) and Cd on S (3+) are left out, since each doesn't hold that charge here, and takes electrons from the valence band or from distant atoms. Whether a defect holds a charge was tested only in PBEsol or r²SCAN, so a state that is left out might be held with the Fermi level between r²SCAN's band edge and HSE06's. The p-type limit lies beyond r²SCAN's own band edge, so such a state could pin the Fermi level sooner. A hole or an electron in a wide orbital that is made of a band's own states is taken to move with that band's edge from r²SCAN to HSE06. The formation energies above include that change, which is 1.00 eV for S on Si (2+), 0.50 eV for S on Si (+, spin 1/2), 0.50 eV for the Cd vacancy (−, spin 1/2) and 0.50 eV for Cd on Si (−, spin 1/2)."]}, "run_times": {"this_property": ["Our DFT code, r²SCAN single point (28 atoms, 24 k-points): 44 s on 4 vCPUs (AMD EPYC).", "Our DFT code, HSE06 single point with band energies (28 atoms, 30 k-points, bands at 2 k-points): 7.4 min on 32 vCPUs (AMD EPYC).", "Our DFT code, r²SCAN single point with band energies (28 atoms, 36 k-points, bands at 4 k-points): 16 s on 16 vCPUs (AMD EPYC).", "Our DFT code, r²SCAN DFPT Γ-point phonons, permittivity and Born charges with their ground state (28 atoms, 24 k-points, further k-points of its own for the field's response): 5.5 min on 16 vCPUs (AMD EPYC).", "pydefect, finite-size charge corrections, 158 runs: 2 to 3 s each on 4 vCPUs, summing to 5.4 min.", "Its runs, timed or not, include those on the perfect crystal, and any on an element, but not those behind its hull of competing phases."]}}